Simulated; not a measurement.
{"formula": "TiNi3Pt4", "space_group": "I4/mmm", "property": "orbital make-up of the electronic states", "method": {"name": "r²SCAN, with Löwdin's projections of the states", "program": "our DFT code", "known_error": "In our tests on 61 crystals, our DFT code and VASP agreed within 0.05 eV on a centre and 1 point on a share nine times in ten, but another choice of orbitals often changes a share by 10 to 60% of itself, and typically moves a centre by 0.1 eV, or by 0.3 for an early metal's d and 0.7 for a metal's p."}, "notes": ["Our DFT code projects the states on free atoms' orbitals, made orthogonal by Löwdin's method, and our own script averages over energy, so counts and shares are approximate.", "A shell's centre is the mean energy of the middle 80% of its filled states, over all its element's atoms, and its marks are the means around their 10% and 90% points. Its count includes its share of the bonds, so a formally empty shell has one too.", "Energies are from the Fermi level, and states are counted down to −12 eV, or −17 for Ti 3d. A shell may have gaps between its marks, so its centre is a mean and needn't be a level. Weight in a distant band can pull a mark far out, and the centre too.", "Densities of states are of both spins, and are converged to about 5%, except beside narrow peaks and in dips. Those at the Fermi level are averaged over about 0.1 eV, so beside a steep edge they take in its tail.", "The rest of the states lies in shells that aren't named, such as most elements' outer s, or in no orbital, as between the atoms. Most metals' empty p shells aren't projected on, so their neighbours' counts and shares take in part of that weight.", "These states are calculated without spin–orbit coupling, which would split Pt 5d.", "The remaining notes are on the crystal's structure and ground state.", "r²SCAN can give a metal moments that are too large, or that the real one lacks, and can choose the wrong order."], "values": {"filled_shells": {"Ti 3d": {"electrons_per_atom": 2.8, "centre_eV": -3.07, "lower_mark_eV": -5.9, "upper_mark_eV": -0.7}, "Ni 3d": {"electrons_per_atom": 8.8, "centre_eV": -1.97, "lower_mark_eV": -4.3, "upper_mark_eV": -0.6}, "Pt 5d": {"electrons_per_atom": 9.0, "centre_eV": -3.93, "lower_mark_eV": -6.0, "upper_mark_eV": -1.3}}, "states_at_the_fermi_level_per_eV_per_atom": 0.96, "mean_states_per_eV_per_atom_in_ranges_from_the_fermi_level": {"−1.5 to 0 eV": 1.32, "−0.3 to 0 eV": 0.91, "0 to 0.3 eV": 0.93, "0 to 1.5 eV": 0.68}, "shares_at_the_fermi_level_percent": {"Ni 3d": 59, "Pt 5d": 27, "Ti 3d": 6, "the rest": 8}, "states_at_the_fermi_level_per_eV_per_atom_of_its_element": {"Ti 3d": 0.45, "Ni 3d": 1.51, "Pt 5d": 0.52}}, "structure": {"cell": {"a": 3.848, "c": 14.64}, "sites": [["Ti", "2a", 0, 0, 0], ["Ni", "2b", 0, 0, 0.5], ["Ni", "4e", 0, 0, 0.253], ["Pt", "8g", 0, 0.5, 0.1257]], "relaxed_in": "r²SCAN", "starting_structure": "a calculated one from the Alexandria database"}, "ground_state": {"method": "r²SCAN", "program": "our DFT code", "energy_above_hull_meV_per_atom": 30, "magnetic_order": "ferromagnetic"}, "notes_on_the_results": {"notes": ["Within 1.5 eV of the Fermi level the density of states, per eV and atom and averaged over about 0.1 eV, is highest (2.12) at the lower end of that range. Within 1.5 eV of the Fermi level it is lowest (0.40) at +1.00 eV."]}, "run_times": {"this_property": ["Our DFT code, r²SCAN single point with density of states (8 atoms, 10×10×10 k-mesh, 18×18×18 k-mesh for the density of states, spin-polarised): 81 s on 16 vCPUs (AMD EPYC)."]}}